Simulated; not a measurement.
{"material": "amorphous SiO₂/largely crystalline HfO₂ with an oxide layer of 75% Th and 25% Ba", "family": "dipole layers between amorphous silica and largely crystalline hafnia", "design": {"dopant": "Th", "codopant": "Ba", "share": 25}, "added_cations_1e14_per_cm2": {"Ba": 1.81, "Th": 5.44}, "method": "Learned potentials made this structure. NEP89 quenched the two films, and PET-MAD relaxed them, and then, with every mass set to 25 u, melted the middle of the stack at 5000 K, held it at 3200 K for 4.5 ps, cooled it to 1400 K in 9 ps and then to 100 K, and relaxed it. r²SCAN at 500 eV (PAW, Γ point, dipole correction) then relaxed it for up to 12 steps, towards 0.12 eV/Å. Atoms tagged 0 stayed where the potentials put them, and those tagged 2 moved as one body. The undoped stacks' and crystalline oxides' values were calculated beforehand in the DFT code, with the same PAW files. A threshold shift is the vacuum step of a blank, which is the same stack with a layer of HfO₂, less this stack's.", "check_against_measurements": "This method missed its check: for six elements, differences between mean shifts were 0.32 V off, where 0.25 was allowed and predicting no change gives 0.44. That supports a large change's direction, and not its size. The other quantities are unchecked. No measured shift was compared for Ba. No measured shift was compared for Th.", "limits": "There is no silicon channel, gate metal or fixed charge, and the layer was put at the interface by hand. The potentials have no explicit long-range electrostatics. PET-MAD's energies favour large dipoles more than r²SCAN's do, so it probably exaggerates differences between layers. The slab's free faces can set its gap. The melt's height is fixed by an assumed volume for each oxide, which the added thickness mostly repeats.", "note": "This is one small glass. Its step scatters from glass to glass by 0.6 to 1.2 V, depending on the layer, so only the mean of many is a prediction. A state's shares are as the DFT code divides it among the atoms, and another division would give other shares.", "zero_of_the_shifts": "The blank only adds HfO₂ to HfO₂, which should shift nothing, yet its vacuum step lies 0.26 ± 0.05 V from that of the stack with no layer, for an unknown cause. So the zero of these shifts is unsure by about that much, and those from the blank were mostly more negative than the measured ones.", "threshold_shift_of_all_cells_V": {"mean": -0.793, "standard_error": 0.072, "cells": 128, "mean_from_the_stack_with_no_layer": -0.529}, "r2SCAN": {"vacuum_step_hafnia_less_silica_eV": -0.478, "slab_gap_eV": 4.236, "highest_filled_state_shares": {"O": 0.95, "Si": 0.0, "Hf": 0.04, "Ba": 0.0, "Th": 0.0}, "lowest_empty_state_shares": {"O": 0.58, "Si": 0.09, "Hf": 0.03, "Ba": 0.02, "Th": 0.29}, "threshold_shift_V": -0.812, "largest_force_left_eV_per_angstrom": 0.066, "dopants": {"Ba": {"effective_coordination_number": 6.0, "oxygen_bond_angstrom": 2.747, "share_of_its_oxygens_on_Si": 0.79, "share_of_its_oxygens_on_Hf": 0.29}, "Th": {"effective_coordination_number": 5.49, "oxygen_bond_angstrom": 2.322, "share_of_its_oxygens_on_Si": 0.44, "share_of_its_oxygens_on_Hf": 0.59}}, "Si_O_Si_bridges": 40, "oxygens_on_one_Si": 16, "O_O_bonds": 0}, "structure_from_the_learned_potentials": {"cell_angstrom": [10.5, 10.5, 30.0], "elements": "O Si O Si O O O Si Si Si Si O O O O O O O Si O O O O O O O O Si Si O O O Si Si Si Si O O O O O Si O Si Si O O Si O O O Si Si Si O O Si O O O O O O O O O O Si Si O O Si O O O Hf Hf O O O O Hf Hf O O Hf O O O Hf Hf O Hf O O O O O O Hf Hf Hf O Hf Hf O O O O O O O O O Hf Hf Hf O O O O Hf Hf O O O Hf O O Hf O Hf Hf O Hf O O O O Hf O O O O O O Ba Th O Th Th O O O Th O O Th O Th O O O O Ba O", "tags": "0001110010001000011100110010001011000011000011100001111111001111101111101221112211222212211111211122221112111111111222212222221111212121221222221111111111111111111111", "positions_angstrom": [[5.39, 8.342, 6.007], [2.246, 3.444, 6.09], [2.34, 6.485, 8.075], [3.598, 8.891, 11.099], [6.742, 5.282, 10.944], [0.888, 2.485, 18.956], [1.194, 2.421, 5.373], [0.856, 8.887, 6.589], [7.338, 3.998, 10.214], [4.861, 2.137, 6.705], [2.404, 6.354, 6.446], [0.125, 1.775, 7.698], [10.032, 8.939, 10.242], [1.341, 10.381, 6.152], [5.27, 7.155, 8.322], [6.27, 3.005, 6.717], [5.158, 4.375, 8.565], [3.921, 3.228, 10.626], [1.964, 1.042, 11.217], [3.441, 6.068, 18.726], [3.773, 2.955, 5.798], [7.704, 4.504, 8.601], [9.246, 7.83, 15.208], [3.497, 8.277, 12.569], [3.962, 6.274, 6.077], [1.108, 8.76, 8.187], [2.57, 8.063, 10.185], [6.443, 4.4, 7.57], [5.823, 9.786, 6.62], [7.312, 9.922, 6.032], [9.704, 2.878, 13.69], [1.628, 7.661, 5.851], [9.004, 3.896, 12.641], [9.879, 9.876, 11.6], [0.986, 2.712, 8.678], [5.941, 8.342, 9.178], [6.418, 5.698, 6.578], [5.719, 9.681, 8.249], [6.653, 1.914, 14.818], [1.184, 8.702, 14.704], [4.353, 1.982, 8.256], [0.433, 1.247, 6.195], [5.031, 0.62, 6.147], [8.786, 10.09, 6.584], [10.074, 9.055, 14.539], [5.132, 8.599, 10.572], [4.86, 5.385, 16.448], [1.553, 7.498, 9.088], [9.752, 8.802, 6.321], [9.444, 0.815, 5.732], [1.853, 4.984, 5.755], [3.008, 3.684, 11.853], [0.454, 5.016, 10.534], [5.048, 6.923, 15.891], [0.647, 0.33, 11.84], [2.321, 2.234, 12.298], [0.828, 3.784, 17.988], [8.466, 10.496, 10.971], [0.121, 3.906, 9.325], [8.699, 10.322, 8.2], [7.523, 8.326, 9.583], [9.988, 5.053, 11.858], [3.172, 10.474, 11.066], [0.502, 6.488, 9.849], [1.613, 1.756, 9.824], [2.088, 3.343, 7.689], [1.923, 4.741, 11.244], [8.624, 9.55, 9.607], [4.902, 3.01, 9.388], [6.358, 2.67, 9.984], [8.416, 3.268, 11.236], [5.295, 6.881, 6.72], [4.467, 2.928, 16.165], [7.739, 0.561, 24.623], [7.411, 9.311, 22.81], [4.723, 5.779, 20.474], [7.547, 4.054, 18.607], [3.207, 9.292, 18.414], [10.18, 0.566, 24.572], [4.882, 9.317, 22.613], [8.523, 5.875, 18.014], [2.143, 7.586, 19.205], [1.048, 4.061, 23.098], [2.488, 4.06, 24.625], [4.929, 7.565, 24.572], [8.885, 5.811, 24.198], [8.822, 0.614, 20.773], [7.739, 4.061, 24.627], [2.162, 2.311, 22.811], [9.971, 2.384, 20.522], [7.457, 0.656, 19.26], [7.398, 3.787, 16.569], [4.004, 4.15, 17.905], [6.104, 0.626, 20.942], [2.489, 0.56, 24.624], [0.662, 4.05, 21.079], [8.547, 9.455, 18.891], [0.834, 0.794, 20.897], [7.411, 2.312, 22.811], [3.633, 5.81, 24.2], [3.634, 9.309, 24.198], [6.298, 4.062, 23.1], [3.553, 7.593, 15.763], [10.031, 5.71, 20.52], [9.841, 9.287, 20.488], [2.161, 9.311, 22.81], [5.914, 4.042, 21.081], [6.057, 7.553, 20.786], [7.351, 0.655, 17.124], [8.713, 2.25, 18.739], [6.128, 7.777, 16.667], [3.697, 3.982, 19.97], [10.269, 3.625, 16.752], [0.895, 9.355, 19.305], [4.763, 2.324, 20.464], [1.048, 0.561, 23.099], [8.885, 2.311, 24.2], [10.18, 4.066, 24.569], [10.134, 2.318, 22.614], [0.913, 7.308, 20.854], [7.74, 7.561, 24.624], [1.049, 7.561, 23.096], [8.884, 9.311, 24.199], [2.489, 7.559, 24.623], [10.133, 9.32, 22.613], [10.132, 5.82, 22.613], [4.681, 9.397, 20.477], [1.188, 5.612, 14.784], [3.665, 10.421, 15.576], [2.269, 9.28, 16.439], [2.161, 5.81, 22.81], [2.016, 0.633, 19.125], [6.298, 7.561, 23.099], [1.212, 7.582, 17.307], [6.298, 0.56, 23.098], [8.695, 4.205, 20.315], [7.412, 5.81, 22.812], [10.18, 7.566, 24.569], [3.577, 7.708, 20.652], [3.634, 2.31, 24.2], [4.884, 2.317, 22.616], [4.929, 4.065, 24.571], [4.93, 0.562, 24.571], [4.882, 5.82, 22.615], [8.894, 7.432, 20.421], [1.473, 0.469, 17.096], [7.28, 7.053, 12.469], [8.675, 1.891, 15.818], [9.766, 0.044, 15.054], [5.946, 4.017, 14.764], [5.146, 0.881, 16.817], [2.202, 3.993, 17.164], [3.675, 1.881, 18.49], [7.859, 4.681, 13.541], [10.238, 6.188, 16.388], [5.328, 6.5, 14.305], [3.513, 0.527, 20.605], [7.193, 7.63, 18.707], [3.662, 4.347, 13.172], [2.791, 6.636, 13.826], [5.863, 9.73, 18.852], [6.102, 2.469, 18.871], [5.99, 5.402, 18.897], [0.521, 5.238, 18.699], [1.78, 2.356, 15.022], [9.639, 8.98, 12.917]]}, "structure_after_r2SCAN": {"cell_angstrom": [10.5, 10.5, 30.0], "elements": "O Si O Si O O O Si Si Si Si O O O O O O O Si O O O O O O O O Si Si O O O Si Si Si Si O O O O O Si O Si Si O O Si O O O Si Si Si O O Si O O O O O O O O O O Si Si O O Si O O O Hf Hf O O O O Hf Hf O O Hf O O O Hf Hf O Hf O O O O O O Hf Hf Hf O Hf Hf O O O O O O O O O Hf Hf Hf O O O O Hf Hf O O O Hf O O Hf O Hf Hf O Hf O O O O Hf O O O O O O Ba Th O Th Th O O O Th O O Th O Th O O O O Ba O", "tags": "0001110010001000011100110010001011000011000011100001111111001111101111101221112211222212211111211122221112111111111222212222221111212121221222221111111111111111111111", "positions_angstrom": [[5.39, 8.342, 6.007], [2.246, 3.444, 6.09], [2.34, 6.485, 8.075], [3.61, 8.91, 11.081], [6.693, 5.231, 10.957], [0.865, 2.381, 18.637], [1.194, 2.421, 5.373], [0.856, 8.887, 6.589], [7.337, 3.992, 10.204], [4.861, 2.137, 6.705], [2.404, 6.354, 6.446], [0.125, 1.775, 7.698], [10.031, 8.916, 10.158], [1.341, 10.381, 6.152], [5.27, 7.155, 8.322], [6.27, 3.005, 6.717], [5.158, 4.375, 8.565], [3.91, 3.183, 10.582], [1.962, 0.998, 11.159], [3.406, 5.954, 18.409], [3.773, 2.955, 5.798], [7.704, 4.504, 8.601], [9.148, 7.748, 15.024], [3.481, 8.353, 12.552], [3.962, 6.274, 6.077], [1.108, 8.76, 8.187], [2.582, 8.056, 10.175], [6.443, 4.4, 7.57], [5.823, 9.786, 6.62], [7.312, 9.922, 6.032], [9.772, 2.822, 13.537], [1.628, 7.661, 5.851], [9.057, 3.893, 12.576], [9.887, 9.831, 11.526], [0.986, 2.712, 8.678], [5.941, 8.342, 9.178], [6.418, 5.698, 6.578], [5.719, 9.681, 8.249], [6.676, 1.87, 14.474], [1.117, 8.592, 14.472], [4.353, 1.982, 8.256], [0.433, 1.247, 6.195], [5.031, 0.62, 6.147], [8.786, 10.09, 6.584], [10.017, 8.953, 14.376], [5.141, 8.606, 10.563], [4.826, 5.293, 16.126], [1.553, 7.498, 9.088], [9.752, 8.802, 6.321], [9.444, 0.815, 5.732], [1.853, 4.984, 5.755], [2.99, 3.63, 11.792], [0.468, 5.019, 10.504], [5.015, 6.831, 15.587], [0.677, 0.242, 11.789], [2.286, 2.201, 12.227], [0.829, 3.695, 17.7], [8.482, 10.49, 10.929], [0.121, 3.906, 9.325], [8.699, 10.322, 8.2], [7.524, 8.304, 9.553], [10.003, 5.07, 11.806], [3.209, 10.491, 10.974], [0.508, 6.494, 9.84], [1.603, 1.727, 9.785], [2.088, 3.343, 7.689], [1.944, 4.742, 11.206], [8.614, 9.531, 9.583], [4.92, 3.0, 9.375], [6.371, 2.652, 9.962], [8.447, 3.272, 11.179], [5.295, 6.881, 6.72], [4.446, 2.805, 15.852], [7.687, 0.458, 24.266], [7.359, 9.208, 22.453], [4.664, 5.679, 20.13], [7.471, 3.952, 18.339], [3.182, 9.172, 18.097], [10.128, 0.463, 24.215], [4.83, 9.214, 22.257], [8.503, 5.77, 17.767], [2.094, 7.452, 18.887], [0.996, 3.958, 22.742], [2.436, 3.957, 24.268], [4.877, 7.462, 24.215], [8.833, 5.708, 23.842], [8.773, 0.519, 20.447], [7.687, 3.958, 24.27], [2.11, 2.208, 22.454], [9.924, 2.291, 20.182], [7.426, 0.552, 18.932], [7.351, 3.7, 16.302], [4.006, 4.036, 17.581], [6.056, 0.526, 20.59], [2.437, 0.457, 24.268], [0.615, 3.953, 20.726], [8.525, 9.369, 18.548], [0.774, 0.676, 20.552], [7.359, 2.209, 22.454], [3.581, 5.707, 23.843], [3.582, 9.206, 23.842], [6.246, 3.959, 22.743], [3.518, 7.492, 15.501], [9.965, 5.615, 20.18], [9.801, 9.199, 20.149], [2.109, 9.208, 22.453], [5.885, 3.933, 20.705], [5.997, 7.456, 20.421], [7.299, 0.544, 16.803], [8.666, 2.153, 18.41], [6.099, 7.693, 16.346], [3.66, 3.862, 19.622], [10.252, 3.542, 16.479], [0.874, 9.231, 18.99], [4.71, 2.198, 20.126], [0.996, 0.458, 22.742], [8.833, 2.208, 23.843], [10.128, 3.963, 24.212], [10.082, 2.215, 22.258], [0.853, 7.19, 20.512], [7.688, 7.458, 24.267], [0.997, 7.458, 22.74], [8.832, 9.208, 23.842], [2.437, 7.456, 24.266], [10.081, 9.217, 22.256], [10.08, 5.717, 22.256], [4.614, 9.28, 20.132], [1.118, 5.547, 14.487], [3.572, 10.339, 15.265], [2.226, 9.156, 16.17], [2.109, 5.706, 22.453], [1.966, 0.515, 18.819], [6.246, 7.458, 22.742], [1.162, 7.451, 17.002], [6.246, 0.457, 22.741], [8.654, 4.086, 20.015], [7.359, 5.707, 22.456], [10.128, 7.463, 24.212], [3.51, 7.599, 20.341], [3.582, 2.207, 23.844], [4.832, 2.214, 22.259], [4.877, 3.962, 24.214], [4.878, 0.46, 24.214], [4.83, 5.717, 22.258], [8.83, 7.353, 20.1], [1.392, 0.329, 16.818], [7.354, 7.068, 12.459], [8.642, 1.838, 15.571], [9.72, -0.043, 14.827], [5.904, 3.921, 14.466], [5.097, 0.727, 16.534], [2.192, 3.889, 16.865], [3.637, 1.723, 18.155], [7.975, 4.708, 13.5], [10.172, 6.026, 16.112], [5.316, 6.438, 14.011], [3.459, 0.41, 20.295], [7.165, 7.542, 18.395], [3.684, 4.263, 13.086], [2.726, 6.549, 13.57], [5.825, 9.621, 18.514], [6.037, 2.365, 18.52], [5.936, 5.322, 18.548], [0.517, 5.148, 18.39], [1.818, 2.14, 14.887], [9.604, 8.848, 12.757]]}, "run_times": ["melt and quench of 2 cells with the learned potential PET-MAD, 64 runs (166 atoms): 2,287 to 4,981 s each on 4 vCPUs (AMD EPYC, Intel Xeon).", "r²SCAN relaxation, 128 runs (166 atoms): 161 to 1,592 s each on 16 vCPUs (AMD EPYC, Intel Xeon).", "HSE06 single point, 4 runs (166 atoms): 442 to 631 s each on 16 vCPUs (AMD EPYC)."]}